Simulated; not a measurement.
{"formula": "Ba2ScNpS6", "space_group": "P2_1/c", "property": "relaxed structure and formation energy", "method": {"name": "r²SCAN+rVV10", "program": "dft", "known_error": "On compounds of Pa to Cm in our tests, with or without rVV10, it missed over 50 measured formation enthalpies by 0.07 to 0.08 eV per atom and 147 volumes by 2.2% on average."}, "notes": ["A learned potential took the relaxation's first steps, and DFT finished it. No distortion of lower symmetry was looked for, except any that an order of spins or orbitals brings, so the crystal may be unstable against one.", "The values with spin–orbit coupling rest on a further run, with no atom moved and the spins started along c. All the others leave it out. With Pa to Cm we haven't tested the coupling's effect on the formation energy against measurement, and it can differ much between functionals and between programs.", "The hull is built from a list of measured and predicted phases of these elements, in the same method. Most of those were relaxed by a learned potential and then loosely by DFT, which in a few left the potential's cell as it was.", "In our tests the cohesive energies of 22 transition metals missed by 0.4 eV per atom on average, and a compound carries its elements' errors in proportion.", "In our tests the cohesive energies of Th to Cm missed by up to 1 eV per atom.", "A label such as S1 counts that element's sites, in the structure's order.", "The formation energy is relative to bcc Ba, hcp Sc (ferromagnetic in r²SCAN+rVV10, unlike the real metal; the moments lower that metal by about 40 meV per Sc atom), α-Np and orthorhombic S₈.", "Our list of phases has no other structure of this formula, so none was compared.", "A partly filled 5f shell has several states in r²SCAN, and a calculation can end in one that is up to 0.1 eV per atom above the lowest, with another gap and another ranking of the magnetic orders.", "The moments on neptunium are the spins alone, without the orbital moment, which opposes the spin and is usually as large or larger. The real moments on neptunium, and their order, may be quite different, or they may vanish.", "Neptunium has no stable isotope, so this crystal is radioactive.", "With spin–orbit coupling a gap in r²SCAN+rVV10 is usually too narrow, so it needn't be nearer the real one than the gap without.", "r²SCAN+rVV10 can choose the wrong magnetic order, or give one to a crystal that really has none."], "caution": "Some of these results are doubtful; see the notes after them.", "structure": {"cell": {"a": 7.073, "b": 7.186, "c": 12.305, "beta": 124.97}, "sites": [["Ba", "4e", 0.238, 0.0479, 0.7492], ["Sc", "2a", 0, 0, 0], ["Np", "2d", 0.5, 0, 0.5], ["S", "4e", 0.1739, 0.212, 0.4652], ["S", "4e", 0.2534, 0.7092, 0.4645], ["S", "4e", 0.3162, 0.0066, 0.2479]], "relaxed_in": "r²SCAN+rVV10", "before_relaxation": {"source": "a calculated one from the Alexandria database", "space_group": "P2_1/c", "cell": {"a": 7.126, "b": 7.237, "c": 12.387, "beta": 125}, "sites": [["Ba", "4e", 0.2386, 0.0467, 0.7491], ["Sc", "2a", 0, 0, 0], ["Np", "2d", 0.5, 0, 0.5], ["S", "4e", 0.1771, 0.2133, 0.4656], ["S", "4e", 0.2526, 0.7115, 0.4657], ["S", "4e", 0.3139, 0.0086, 0.2488]]}}, "values": {"formation_energy_eV_per_atom": -2.117, "energy_above_hull_meV_per_atom": 41, "cohesive_energy_eV_per_atom": 5.32, "band_gap_eV": 0.7, "gap_is_direct": false, "least_direct_gap_eV": 0.83, "density_g_per_cm3": 4.85, "volume_Å3_per_atom": 25.62, "magnetic_order": "antiferromagnetic", "kind_of_order_is_decided_in_this_method": true, "net_moment_μB_per_formula_unit": 0.0, "formation_energy_with_spin_orbit_eV_per_atom": -2.126, "band_gap_with_spin_orbit_eV": 0.54, "dimensions_of_bonding": 3, "is_polar": false, "nearest_neighbours_Å": {"Sc–S": 2.55, "Np–S": 2.59, "Ba–S": 3.16}, "neighbours": {"Ba": "10 S (8 at 3.16 to 3.49 and 2 at 3.96 to 4.02 Å) [2 more S at 4.32 to 4.33 Å]", "Sc": "6 S (2 at 2.55, 2 at 2.56 and 2 at 2.57 Å) [ScS₆ octahedron]", "Np": "6 S at 2.59 Å [NpS₆ octahedron]", "S1": "1 Sc at 2.57 Å, 1 Np at 2.59 Å and 3 Ba (1 at 3.18, 1 at 3.41 and 1 at 3.46 Å)", "S2": "1 Sc at 2.56 Å, 1 Np at 2.59 Å and 3 Ba (1 at 3.18, 1 at 3.40 and 1 at 3.49 Å)", "S3": "1 Sc at 2.55 Å, 1 Np at 2.59 Å and 4 Ba (2 at 3.16 to 3.25 and 2 at 3.96 to 4.02 Å)"}, "lowest_mixture_of_other_formulas": [{"formula": "BaNpS3", "space_group": "Pnma", "share_of_atoms": 0.5, "formation_energy_eV_per_atom": -2.157, "structure_is_by_analogy": true}, {"formula": "BaSc2S4", "space_group": "Pnma", "share_of_atoms": 0.263, "formation_energy_eV_per_atom": -2.345, "structure_is_by_analogy": true}, {"formula": "Ba3Sc2S6", "space_group": "R-3c", "share_of_atoms": 0.138, "formation_energy_eV_per_atom": -2.413, "structure_is_from": "our own calculations"}, {"formula": "BaS3", "space_group": "P-42_1m", "share_of_atoms": 0.1, "formation_energy_eV_per_atom": -1.321, "structure_is_from": "the Materials Project"}], "energy_above_that_mixture_meV_per_atom": 41}, "notes_on_the_results": {"notes": ["Through its 10 S, Ba shares faces with 2 Ba, 2 Sc and 2 Np, edges with 4 Ba, 2 Sc and 2 Np, and corners with 8 Ba. Through its 6 S, Sc shares faces with 4 Ba, edges with 4 Ba, and corners with 6 Np. Through its 6 S, Np shares faces with 4 Ba, edges with 4 Ba, and corners with 6 Sc.", "Its gap is called direct or indirect in the zone of the magnetic cell, which is twice as large as the crystal's primitive cell and folds its bands. r²SCAN puts the filled 5f levels of neptunium too high and the empty ones too low, so the real gap may be much wider than r²SCAN's.", "Spin–orbit coupling changes the gap by at most a third, and on average narrows the direct gaps by under a third of the least one, so the bands are taken not to be inverted by it. Its band edges weren't searched for again with spin–orbit coupling, so its gap with that may be too wide."]}, "run_times": {"relaxation_and_ground_state": ["The learned potential PET-OMat, first guess at the structure, which DFT may not use (20 atoms): 7 s on 4 vCPUs (Intel Xeon).", "r²SCAN+rVV10 single point, 16 runs: from 11 s (20 atoms, 36 k-points, light settings) to 7.2 min (40 atoms, 48 k-points, spin-polarised) on 16 vCPUs, summing to 34 min.", "r²SCAN+rVV10 relaxation, 2 runs (spin-polarised): 4.0 min (20 atoms, 36 k-points, 7 steps) and 17 min (40 atoms, 16 k-points, 5 steps) on 16 vCPUs.", "r²SCAN+rVV10 single point with band energies, 3 runs (40 atoms, spin-polarised): from 3.7 min (12 k-points, bands at 12 k-points) to 10 min (48 k-points, bands at 80 k-points) on 16 vCPUs, summing to 24 min.", "r²SCAN+rVV10+SOC single point with band energies (40 atoms, 12 k-points, bands at 12 k-points): 31 min on 16 vCPUs (AMD EPYC).", "Together these used 29 vCPU-hours."]}}